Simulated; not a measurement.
{"formula": "BiNiSe", "space_group": "P2_13", "property": "phonon spectrum", "method": {"name": "harmonic phonons by finite displacements in r²SCAN", "program": "The DFT code for the forces and phonopy 4.13 for the interpolation, with our own scripts for the force constants and sums", "known_error": "In our tests on crystals that r²SCAN makes metals without moments, the entropy at 298 K was typically 2% from the measured one and at worst 13% too low (13 crystals), the highest optical frequency at Γ, without any longitudinal shift, typically 4% and at worst 14% (14), and the zone's boundary wasn't tested."}, "notes": ["The force constants are from frozen waves at 4 distinct wavevectors, on a superlattice that is at least 12 Å across.", "The electrons are smeared by 0.15 eV, which weakens any anomaly that comes from the Fermi surface.", "The sums over the modes are given whether or not the crystal survives to each temperature, and leave out anharmonicity, thermal expansion and the electrons' part.", "The k-points can move a metal's low modes far: in our tests a denser mesh raised one by half in one metal, and made a large imaginary one real in another.", "An instability that the Fermi surface causes between the calculated wavevectors could be missed, as could a weak one to a uniform strain.", "The Debye temperature is that of a Debye spectrum with the same mean frequency, and can lie far from the usual one, which rests on the sound waves.", "The dispersion's lines are in the reciprocal axes of the conventional cell, and run from Γ up to the wave that doubles the primitive cell. A point with * is interpolated, which is least sure for the lowest branches, and can make a real mode imaginary.", "The vibrations are calculated without spin–orbit coupling, which can shift them with such heavy atoms."], "values": {"has_imaginary_modes": false, "highest_frequency_cm-1": 198, "optical_frequencies_at_gamma_cm-1": [69, 71, 71, 71, 78, 78, 94, 94, 94, 125, 125, 125, 130, 130, 153, 153, 153, 154, 167, 167, 167, 177, 177, 177, 180, 186, 186, 188, 188, 188, 198, 198, 198], "frequencies_at_zone_boundary_cm-1": {"X": [48, 48, 50, 50, 76, 76, 80, 80, 85, 85, 91, 91, 120, 120, 125, 125, 129, 129, 156, 156, 161, 161, 172, 172, 176, 176, 179, 179, 186, 186, 187, 187, 192, 192, 196, 196], "M": [61, 61, 65, 65, 72, 72, 72, 72, 86, 86, 94, 94, 117, 117, 119, 119, 141, 141, 147, 147, 163, 163, 170, 170, 177, 177, 179, 179, 187, 187, 189, 189, 192, 192, 194, 194], "R": [72, 72, 72, 72, 72, 72, 72, 72, 89, 89, 89, 89, 120, 120, 120, 120, 145, 145, 145, 145, 164, 164, 164, 164, 179, 179, 179, 179, 190, 190, 190, 190, 192, 192, 192, 192]}, "dispersion_cm-1": {"(ζ, 0, 0)": {"ζ = 0": [0, 0, 0, 69, 71, 71, 71, 78, 78, 94, 94, 94, 125, 125, 125, 130, 130, 153, 153, 153, 154, 167, 167, 167, 177, 177, 177, 180, 186, 186, 188, 188, 188, 198, 198, 198], "ζ = 1/4*": [27, 27, 51, 63, 66, 72, 76, 79, 81, 87, 91, 95, 122, 122, 125, 127, 130, 146, 154, 154, 157, 164, 169, 171, 176, 178, 178, 179, 186, 186, 187, 188, 189, 196, 197, 198], "ζ = 1/2": [48, 48, 50, 50, 76, 76, 80, 80, 85, 85, 91, 91, 120, 120, 125, 125, 129, 129, 156, 156, 161, 161, 172, 172, 176, 176, 179, 179, 186, 186, 187, 187, 192, 192, 196, 196]}, "(ζ, ζ, 0)": {"ζ = 0": [0, 0, 0, 69, 71, 71, 71, 78, 78, 94, 94, 94, 125, 125, 125, 130, 130, 153, 153, 153, 154, 167, 167, 167, 177, 177, 177, 180, 186, 186, 188, 188, 188, 198, 198, 198], "ζ = 1/4*": [37, 40, 63, 66, 68, 71, 76, 79, 82, 86, 89, 93, 119, 122, 124, 125, 128, 147, 150, 155, 159, 165, 169, 171, 176, 178, 178, 180, 185, 186, 187, 188, 189, 194, 196, 197], "ζ = 1/2": [61, 61, 65, 65, 72, 72, 72, 72, 86, 86, 94, 94, 117, 117, 119, 119, 141, 141, 147, 147, 163, 163, 170, 170, 177, 177, 179, 179, 187, 187, 189, 189, 192, 192, 194, 194]}, "(ζ, ζ, ζ)": {"ζ = 0": [0, 0, 0, 69, 71, 71, 71, 78, 78, 94, 94, 94, 125, 125, 125, 130, 130, 153, 153, 153, 154, 167, 167, 167, 177, 177, 177, 180, 186, 186, 188, 188, 188, 198, 198, 198], "ζ = 1/4*": [46, 47, 65, 67, 70, 71, 77, 81, 82, 86, 90, 92, 119, 121, 122, 124, 126, 148, 149, 153, 161, 165, 169, 170, 177, 177, 179, 180, 186, 186, 188, 189, 189, 193, 195, 195], "ζ = 1/2": [72, 72, 72, 72, 72, 72, 72, 72, 89, 89, 89, 89, 120, 120, 120, 120, 145, 145, 145, 145, 164, 164, 164, 164, 179, 179, 179, 179, 190, 190, 190, 190, 192, 192, 192, 192]}}, "density_of_states": {"bin_width_cm-1": 10, "percent_of_modes": [0, 0, 0, 1, 2, 3, 6, 10, 7, 5, 0, 4, 8, 2, 3, 5, 8, 13, 13, 10]}, "mean_frequency_cm-1": 134, "mean_frequency_by_element_cm-1": {"Bi": 89, "Ni": 167, "Se": 146}, "debye_temperature_of_the_mean_frequency_K": 258, "widest_gap_cm-1": 21, "branch_groups": [{"branches": 12, "range_cm-1": [0, 95], "kinetic_energy_percent": {"Bi": 80, "Se": 11}}, {"branches": 24, "range_cm-1": [116, 198], "kinetic_energy_percent": {"Ni": 45, "Se": 45, "Bi": 10}}], "zero_point_energy_meV_per_atom": 25.0, "vibrational_free_energy_meV_per_atom": {"50 K": 24, "100 K": 19, "200 K": -4, "298 K": -39, "600 K": -188, "1000 K": -447}, "vibrational_entropy_J_per_K_mol_atoms": {"50 K": 4.8, "100 K": 14.5, "200 K": 29.0, "298 K": 38.4, "600 K": 55.5, "1000 K": 68.1}, "isochoric_heat_capacity_J_per_K_mol_atoms": {"50 K": 9.4, "100 K": 18.2, "200 K": 22.9, "298 K": 24.0, "600 K": 24.7, "1000 K": 24.9}, "isochoric_specific_heat_at_298_K_J_per_g_K": 0.208, "mean_on_site_force_constant_N_per_m": {"Bi": 114, "Ni": 101, "Se": 106}, "rms_displacement_along_one_axis_at_298_K_Å": {"Bi": 0.083, "Ni": 0.085, "Se": 0.083}, "rms_displacement_along_one_axis_at_0_K_Å": {"Bi": 0.032, "Ni": 0.044, "Se": 0.04}}, "structure": {"cell": {"a": 6.219}, "sites": [["Bi", "4a", 0.1149, 0.1149, 0.1149], ["Ni", "4a", 0.7676, 0.7676, 0.7676], ["Se", "4a", 0.3746, 0.3746, 0.3746]], "relaxed_in": "r²SCAN", "starting_structure": "a calculated one from the Materials Project"}, "ground_state": {"method": "r²SCAN", "program": "dft", "energy_above_hull_meV_per_atom": 15, "magnetic_order": "none"}, "notes_on_the_results": {"notes": ["The zone's boundary is listed only where a wave doubles the cell. The softest mode there has 70% of its kinetic energy on Bi, 17% on Se and 13% on Ni, and moves the atoms mostly across the wavevector. Bi moves furthest."]}, "run_times": {"this_property": ["r²SCAN single point (12 atoms, 432 k-points): 30 s on 4 vCPUs (Intel Xeon).", "r²SCAN single point, 27 runs: from 30 s (12 atoms, 432 k-points) to 2.9 min (24 atoms, 216 k-points) on 16 vCPUs (AMD EPYC), summing to 41 min.", "phonopy, phonon spectrum and thermal properties from given force constants (12 atoms): 2 s on 4 vCPUs (AMD EPYC).", "phonopy, phonon density of states from given force constants (12 atoms): 2 s on 4 vCPUs (AMD EPYC).", "phonopy, phonon dispersion from given force constants (12 atoms): 2 s on 4 vCPUs (AMD EPYC).", "Together these used 11 vCPU-hours."]}}